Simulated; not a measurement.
{"formula": "Ag2GeTeS2", "space_group": "Imm2", "property": "point defect", "of": {"defect": "F on S's site"}, "method": {"name": "HSE06 supercell at one k-point, with the atoms held where r²SCAN+rVV10 left them after a search in PBEsol, and corrected for its size", "program": "VASP 6.6.1, with our DFT code for the band gap and the permittivities, and pydefect 0.10.1 for the correction"}, "notes": ["VASP then ran HSE06 on three of the defect's structures and on the perfect cell, with the atoms held. Those are the states that were stable in r²SCAN or might become so, and the hybrid hasn't tested any other charge. The valence-band top is the perfect cell's highest level, moved by r²SCAN's step from its k-point to the true top, and the gap of 1.0 eV is HSE06's by our DFT code. These values leave out spin–orbit coupling, which hardly changes the ground state's gap.", "Only the nearest neighbours are listed, so longer bonds may be left out.", "A shallow level's depth isn't the hybrid's own, since the model takes its mass and permittivity from the study in r²SCAN.", "The remaining notes are on the crystal's structure and ground state.", "r²SCAN+rVV10 puts Cu's and Ag's filled d levels too high, so such a compound's gap is typically 0.6 to 1.1 eV too narrow, and can close."], "caution": "Some of these results are doubtful; see the notes after them.", "values": {"host_band_gap_eV": 0.98, "stable_charges": [1, 0], "transition_levels": [{"charges": "+1/0", "above_valence_band_eV": 0.97, "below_conduction_band_eV": 0.02, "kind": "shallow donor"}]}, "structure": {"cell": {"a": 4.113, "b": 11.938, "c": 6.065}, "sites": [["Ag", "4d", 0, 0.3204, 0], ["Ge", "2a", 0, 0, 0.0779], ["Te", "2b", 0, 0.5, 0.3006], ["S", "4d", 0, 0.1577, 0.2643]], "relaxed_in": "r²SCAN+rVV10", "starting_structure": "a calculated one, made by putting other elements into a structure from the Materials Project or the Crystallography Open Database and relaxing it with the learned potential PET-OMat"}, "ground_state": {"method": "r²SCAN+rVV10", "program": "our DFT code", "energy_above_hull_meV_per_atom": 37, "magnetic_order": "none"}, "notes_on_the_results": {"notes": ["Charges from +1 to −1 were calculated, in a supercell of 48 atoms whose images lie 10.2 Å apart. There, at one mean-value k-point, away from Γ, VASP relaxed 13 defect structures with PBEsol, and then, with r²SCAN+rVV10, the best at each charge that the defect held. A relaxation stops, often at its first step in the second functional, once it is predicted to gain under 4 meV more in the first or 8 meV in the second, and that gain is counted. One that runs out of steps may have up to 50 meV left. The size correction (after Kumagai and Oba) uses a static permittivity of 9.9 to 12.3 by axis, from our DFT code's perturbation theory with r²SCAN. That functional gives this crystal a direct gap of only 0.42 eV, so the permittivity is a rough one, from a coarse k-mesh that avoids the points of high symmetry.", "As the Fermi level rises through the gap, the defect's charge goes from +1 to 0. (+1/0) is shallow: no deeper state of its electron was found, and a hydrogen-like model with a calculated band mass of 0.13 free-electron masses binds it by roughly 0.016 eV. No negative state was found to be stable in the gap (though the crossing (+1/−1) lies only 0.03 eV inside the conduction band).", "Counting from the valence-band top, the study from r²SCAN+rVV10's energies, in the same gap, has (+1/−1) at 0.81 eV.", "At a charge of +1, it has 1 Ge at 1.77 Å, where S had 1 Ge at 2.20 Å and 3 Ag at 2.52 Å (of which 3 Ag are now 3.46 to 3.72 Å away), and lies 0.7 Å off the site, and 3 Ag atoms have moved 0.7 to 0.8 Å away from the defect's site."], "on_the_method": {"known_error": "Twenty donors' levels were 0.13 eV from measured ones on average, but the eight deeper than 0.1 eV were 0.3 off and the worst 1.2."}}, "run_times": {"this_property": ["Our DFT code, r²SCAN single point, 2 runs (6 atoms): 9 s (64 k-points) and 15 s (240 k-points) on 4 vCPUs (AMD EPYC).", "Our DFT code, r²SCAN single point with band energies, 2 runs (6 atoms, 144 k-points): 9 s (bands at 4 k-points) and 29 s (bands at 162 k-points) on 4 vCPUs (AMD EPYC).", "Our DFT code, HSE06 single point with band energies (6 atoms, 135 k-points, bands at 1 k-point): 70 s on 16 vCPUs (AMD EPYC).", "Our DFT code, HSE06 single point (6 atoms, 135 k-points): 60 s on 16 vCPUs (AMD EPYC).", "Our DFT code, r²SCAN single point with band energies (6 atoms, 135 k-points, bands at 4 k-points): 11 s on 4 vCPUs (Intel Xeon 6975P-C).", "Our DFT code, r²SCAN DFPT permittivity and Born charges with their ground state (6 atoms, 48 k-points): 1.7 min on 4 vCPUs (AMD EPYC).", "Our DFT code, r²SCAN DFPT Γ-point phonons with their ground state (6 atoms, 48 k-points): 5.9 min on 4 vCPUs (AMD EPYC 9R45).", "pydefect, finite-size charge corrections, 15 runs: 2 to 4 s each on 4 vCPUs, summing to 35 s.", "Its runs, timed or not, include those on the perfect crystal, and the semilocal search for the defect's structures."]}}